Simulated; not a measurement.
{"conductor": "Pd2Al3 (D513)", "space_group": "P-3m1 (164)", "shape": "a free-standing (11-20) film", "atoms_in_the_bare_cut's_repeat": "Al12Pd8", "nominal_thickness_nm_at_r²SCAN's_lattice": 0.84, "series": ["The (11-20) films of Pd2Al3 (D513)"], "about": "The ballistic conductance counts the channels that are open along the current, with the atoms at rest. It's the most that this perfect periodic structure could pass, with ideal contacts, and isn't a resistivity: a real line conducts far less once it's longer than a mean free path, and roughness can scatter its surface's states most.", "method": "Plane-wave PAW DFT in VASP, in r²SCAN, PBEsol, RPBE and PBEsol+SOC, at 450 eV, with the datasets Al and Pd, about 15 Å of vacuum and no dipole correction. The structure is r²SCAN's, and in PBEsol and RPBE it's scaled evenly to that method's own bulk volume, without being relaxed again. PBEsol+SOC adds spin–orbit coupling to PBEsol's converged potential, without further self-consistency. The self-consistent run, which gives the work function, has a Gaussian smearing of 0.06 eV, and k-points that span 60 Å or more. In its fixed potential we took the bands and their slopes at 126 k-points in r²SCAN. Our own script then continued each level linearly across its cell of that mesh, found the chemical potential at 300 K, and averaged the number of open channels over the electrons' energies. The bulk's values are calculated likewise, along the same direction. The nominal thickness is that of a layer that holds the conductor's atoms at the bulk's mean volume for an atom. The excess energy is at 0 K, over as much of the bulk crystal as its atoms make. 1 fΩ m² is 10⁻¹⁵ Ω m², and one quantum is 77.5 µS.", "structure_found_by": "It's a flat cut through the crystal. It keeps r²SCAN's bulk lattice along its plane, in the shortest repeat. PBEsol relaxed all its atoms, both as cut and from a shaken start with no symmetry. The shaken one ended no lower, to within 7 meV, so r²SCAN then relaxed the other. Longer repeats and other packings weren't searched, so it needn't be the lowest form, and a real film might reconstruct or break up. r²SCAN's relaxation has 0.1 eV of smearing, and k-points that span 40 Å or more. With those it also tried a start with parallel moments and one with mixed signs. No moment of 0.1 μB stayed that lowers the cell by 3 meV, so the final runs start with no spin.", "tests": "Our sums gave free electrons' exact conductance within 1% in one, two and three dimensions, but they can miscount at a node or a small gap, usually upwards, unless the mesh there is very fine. Several metals' bulk conductances are within about 1% of those that a second code, our DFT code, gave by another method, and CoSi's and CuAl2's within 3%. A finer mesh moved most tested bulks' by at most about 1%. In seven films, of Cu, Ru, Mo, NiAl, MoP, CoSi and NbAs, a cutoff of 600 eV, 5 Å more vacuum, denser k-points or a finer mesh for the bands moved r²SCAN's conductance by at most 1.1%, its excess energy by 0.4% and its work function by 0.03 eV (0.7%). ", "lab_check": "The conductance hasn't been checked against measurements. The work functions missed our check, on 24 clean faces of ten elements, in films of 1.5 nm or more, against Derry, Kern and Worth's recommended values (as arXiv:1902.07811 quotes them). On average r²SCAN's were 0.28 eV (5.9%) off, PBEsol's 0.20 eV (4.2%) and RPBE's 0.41 eV (8.7%), mostly too low, where our mark was 5%. Their changes between faces were 38 to 43% off, against a mark of 35%, though about 89% had the right sign.", "results": {"r²SCAN": {"ballistic_conductance_along": {"[0001]": {"in_quanta_of_2e2_over_h_per_nm_of_width": 6.46, "per_area_of_the_cross_section_per_fOhm_m2": 0.593, "the_bulk's_per_fOhm_m2": 0.435, "over_the_bulk's": 1.37, "quanta_with_the_chemical_potential_shifted_by_eV": {"-0.2": 6.85, "-0.1": 6.57, "+0.1": 6.5, "+0.2": 6.19}, "conductivity_over_the_bulk's_if_all_states_had_one_lifetime": 1.11}, "[1-100]": {"in_quanta_of_2e2_over_h_per_nm_of_width": 6.66, "per_area_of_the_cross_section_per_fOhm_m2": 0.611, "the_bulk's_per_fOhm_m2": 0.548, "over_the_bulk's": 1.12, "quanta_with_the_chemical_potential_shifted_by_eV": {"-0.2": 6.75, "-0.1": 6.42, "+0.1": 7.18, "+0.2": 6.96}, "conductivity_over_the_bulk's_if_all_states_had_one_lifetime": 0.738}}, "density_of_states_at_the_chemical_potential_per_eV_and_atom_of_the_conductor": 0.353, "the_bulk's_density_of_states": 0.22, "work_function_eV": 4.74, "excess_energy_eV_per_atom": 0.351, "excess_energy_per_nominal_surface_J_m2": 1.49}, "PBEsol": {"lengths_scaled_by": 0.9976, "ballistic_conductance_along": {"[0001]": {"in_quanta_of_2e2_over_h_per_nm_of_width": 6.62, "per_area_of_the_cross_section_per_fOhm_m2": 0.609, "the_bulk's_per_fOhm_m2": 0.46, "over_the_bulk's": 1.32, "quanta_with_the_chemical_potential_shifted_by_eV": {"-0.2": 6.85, "-0.1": 6.75, "+0.1": 6.48, "+0.2": 6.18}, "conductivity_over_the_bulk's_if_all_states_had_one_lifetime": 1.07}, "[1-100]": {"in_quanta_of_2e2_over_h_per_nm_of_width": 6.78, "per_area_of_the_cross_section_per_fOhm_m2": 0.624, "the_bulk's_per_fOhm_m2": 0.57, "over_the_bulk's": 1.09, "quanta_with_the_chemical_potential_shifted_by_eV": {"-0.2": 6.94, "-0.1": 6.62, "+0.1": 7.17, "+0.2": 6.96}, "conductivity_over_the_bulk's_if_all_states_had_one_lifetime": 0.721}}, "density_of_states_at_the_chemical_potential_per_eV_and_atom_of_the_conductor": 0.383, "the_bulk's_density_of_states": 0.239, "work_function_eV": 4.73, "excess_energy_eV_per_atom": 0.358, "excess_energy_per_nominal_surface_J_m2": 1.53}, "RPBE": {"lengths_scaled_by": 1.014, "ballistic_conductance_along": {"[0001]": {"in_quanta_of_2e2_over_h_per_nm_of_width": 6.25, "per_area_of_the_cross_section_per_fOhm_m2": 0.566, "the_bulk's_per_fOhm_m2": 0.456, "over_the_bulk's": 1.24, "quanta_with_the_chemical_potential_shifted_by_eV": {"-0.2": 6.7, "-0.1": 6.63, "+0.1": 6.1, "+0.2": 6.09}, "conductivity_over_the_bulk's_if_all_states_had_one_lifetime": 0.967}, "[1-100]": {"in_quanta_of_2e2_over_h_per_nm_of_width": 6.54, "per_area_of_the_cross_section_per_fOhm_m2": 0.592, "the_bulk's_per_fOhm_m2": 0.56, "over_the_bulk's": 1.06, "quanta_with_the_chemical_potential_shifted_by_eV": {"-0.2": 6.84, "-0.1": 6.64, "+0.1": 6.75, "+0.2": 6.73}, "conductivity_over_the_bulk's_if_all_states_had_one_lifetime": 0.694}}, "density_of_states_at_the_chemical_potential_per_eV_and_atom_of_the_conductor": 0.395, "the_bulk's_density_of_states": 0.251, "work_function_eV": 4.53, "excess_energy_eV_per_atom": 0.286, "excess_energy_per_nominal_surface_J_m2": 1.18}, "PBEsol+SOC": {"lengths_scaled_by": 0.9976, "ballistic_conductance_along": {"[0001]": {"in_quanta_of_2e2_over_h_per_nm_of_width": 6.25, "per_area_of_the_cross_section_per_fOhm_m2": 0.575, "the_bulk's_per_fOhm_m2": 0.449, "over_the_bulk's": 1.28, "quanta_with_the_chemical_potential_shifted_by_eV": {"-0.2": 6.54, "-0.1": 6.47, "+0.1": 6.26, "+0.2": 6.08}, "conductivity_over_the_bulk's_if_all_states_had_one_lifetime": 1.0}, "[1-100]": {"in_quanta_of_2e2_over_h_per_nm_of_width": 6.19, "per_area_of_the_cross_section_per_fOhm_m2": 0.569, "the_bulk's_per_fOhm_m2": 0.567, "over_the_bulk's": 1.01, "quanta_with_the_chemical_potential_shifted_by_eV": {"-0.2": 6.51, "-0.1": 6.06, "+0.1": 6.7, "+0.2": 6.57}, "conductivity_over_the_bulk's_if_all_states_had_one_lifetime": 0.62}}, "density_of_states_at_the_chemical_potential_per_eV_and_atom_of_the_conductor": 0.383, "the_bulk's_density_of_states": 0.239}}, "agreement_on_the_conductance_per_area": {"[0001]": {"range_across_methods_as_percent_of_their_mean": 7, "it_is": "above the bulk's in every method"}, "[1-100]": {"range_across_methods_as_percent_of_their_mean": 9, "it_is": "within 3% of the bulk's in at least one method"}}, "inside_the_film": {"about": "In r²SCAN. The shares of the conductance along [0001] weigh each state by its projections on the atoms' spheres, which favour d orbitals.", "layers": 4, "spacings_of_the_top_layers_in_the_bulk_and_here_A": [[2.109, 2.061], [2.109, 2.103], [2.109, 2.061]], "percent_of_the_conductance_by_layer_from_the_top": [["Al3Pd2", 26.6], ["Al3Pd2", 23.4], ["Al3Pd2", 23.4], ["Al3Pd2", 26.6]]}, "structure_in_r²SCAN": {"repeat_A": [[5.1589, 0.0, 0.0], [0.0, 7.3066, 0.0]], "currents'_directions": {"[0001]": [1.0, 0.0, 0.0], "[1-100]": [0.0, 1.0, 0.0]}, "atoms_A": [["Pd", 4.369, 1.241, 7.557], ["Pd", 0.79, 6.066, 7.557], ["Al", 1.818, 1.147, 7.551], ["Al", 3.341, 6.159, 7.551], ["Al", 0.0, 3.653, 7.474], ["Pd", 4.331, 4.848, 9.648], ["Pd", 0.828, 2.459, 9.648], ["Al", 1.825, 4.874, 9.561], ["Al", 3.333, 2.432, 9.561], ["Al", 0.0, 0.0, 9.575], ["Pd", 4.331, 1.195, 11.652], ["Pd", 0.828, 6.112, 11.652], ["Al", 1.825, 1.221, 11.739], ["Al", 3.333, 6.086, 11.739], ["Al", 0.0, 3.653, 11.725], ["Pd", 4.369, 4.894, 13.743], ["Pd", 0.79, 2.412, 13.743], ["Al", 1.818, 4.801, 13.749], ["Al", 3.341, 2.506, 13.749], ["Al", 0.0, 0.0, 13.826]]}, "run_times": ["r²SCAN relaxation of a bulk crystal, in VASP, 2 runs (5 atoms): 88 to 93 s each on 16 vCPUs (AMD EPYC, Intel Xeon).", "r²SCAN bands of a bulk crystal, in VASP (5 atoms): 320 s on 32 vCPUs (AMD EPYC).", "PBEsol relaxation of a bulk crystal, in VASP, 2 runs (5 atoms): 19 to 89 s each on 16 vCPUs (AMD EPYC).", "PBEsol bands of a bulk crystal, in VASP (5 atoms): 315 s on 32 vCPUs (Intel Xeon).", "RPBE relaxation of a bulk crystal, in VASP, 2 runs (5 atoms): 21 to 83 s each on 16 vCPUs (AMD EPYC).", "RPBE bands of a bulk crystal, in VASP (5 atoms): 164 s on 32 vCPUs (AMD EPYC).", "PBEsol bands with spin–orbit coupling of a bulk crystal, in VASP (5 atoms): 662 s on 32 vCPUs (AMD EPYC).", "PBEsol relaxation of a film, in VASP, 2 runs (20 atoms): 499 to 503 s each on 32 vCPUs (AMD EPYC, Intel Xeon).", "r²SCAN relaxation of a film, in VASP (20 atoms): 645 s on 32 vCPUs (AMD EPYC).", "r²SCAN single point of a film, in VASP, 2 runs (20 atoms): 502 to 771 s each on 32 vCPUs (AMD EPYC).", "r²SCAN bands of a film, in VASP (20 atoms): 3,043 s on 32 vCPUs (Intel Xeon).", "r²SCAN single point of a bulk crystal, in VASP (5 atoms): 717 s on 16 vCPUs (Intel Xeon).", "PBEsol bands of a film, in VASP (20 atoms): 684 s on 32 vCPUs (AMD EPYC).", "PBEsol single point of a bulk crystal, in VASP (5 atoms): 426 s on 16 vCPUs (AMD EPYC).", "RPBE bands of a film, in VASP (20 atoms): 790 s on 32 vCPUs (AMD EPYC).", "RPBE single point of a bulk crystal, in VASP (5 atoms): 157 s on 16 vCPUs (Intel Xeon).", "PBEsol bands with spin–orbit coupling of a film, in VASP (20 atoms): 3,776 s on 32 vCPUs (AMD EPYC)."]}